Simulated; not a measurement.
{"formula": "BiScO3", "space_group": "R-3", "property": "elastic stiffness", "method": {"name": "r²SCAN, from the stresses under strains of about 1% with the atoms relaxed, at 0 K", "program": "our DFT code", "known_error": "In our tests of r²SCAN on semiconductors and insulators without moments, the bulk modulus was typically 6% from the measured one (167 crystals), and the shear modulus 4%, mostly too high (57)."}, "notes": ["The constants are the independent ones, in Voigt's notation, with x along a and y in the plane of a and b.", "The first three moduli are a polycrystal's, as Hill's means of Reuss's and Voigt's bounds, and they give the sound speeds and the Debye temperature. The hydrostatic bulk modulus is a single crystal's, in the limit of zero pressure. The minimum conductivity is Cahill's estimate of what vibrations alone would carry in the same solid fully disordered, at high temperature, and isn't the crystal's.", "An elastically stable crystal can still have unstable vibrations.", "The values leave out spin–orbit coupling.", "The remaining notes are on the crystal's structure and ground state.", "With spin–orbit coupling a gap in r²SCAN is usually too narrow, so it needn't be nearer the real one than the gap without."], "values": {"bulk_modulus_GPa": 117, "shear_modulus_GPa": 47.6, "young_modulus_GPa": 126, "poisson_ratio": 0.32, "elastically_stable": true, "elastic_constants_GPa": {"C11": 220, "C12": 124, "C13": 75.7, "C33": 128, "C44": 51.7, "C14": -12.3, "C15": 7.0}, "density_g_per_cm3": 7.28, "hydrostatic_bulk_modulus_GPa": 110, "bulk_modulus_bounds_GPa": [110, 124], "shear_modulus_bounds_GPa": [45.4, 49.9], "universal_anisotropy_index": 0.62, "bulk_over_shear_modulus": 2.45, "young_moduli_along_x_y_z_GPa": [131, 131, 94.6], "linear_compressibilities_along_x_y_z_per_TPa": [1.61, 1.61, 5.92], "longitudinal_sound_speed_km_per_s": 4.98, "transverse_sound_speed_km_per_s": 2.56, "mean_sound_speed_km_per_s": 2.86, "debye_temperature_K": 356, "minimum_lattice_thermal_conductivity_W_per_m_K": 0.98}, "structure": {"cell": {"a": 5.714, "c": 14.603}, "sites": [["Bi", "6c", 0, 0, 0.1378], ["Sc", "6c", 0, 0, 0.3538], ["O", "18f", 0.0296, 0.4152, 0.9178]], "relaxed_in": "r²SCAN", "starting_structure": "a calculated one from the Alexandria database"}, "ground_state": {"method": "r²SCAN", "program": "our DFT code", "energy_above_hull_meV_per_atom": 93, "magnetic_order": "none"}, "repeats": [{"of": "small strains", "report": ["VASP relaxed and strained the crystal again, in r²SCAN.", "Elastic constants in GPa (atoms relaxed under strains of about 1%, x along a and y in the plane of a and b): C₁₁ = 220, C₁₂ = 123, C₁₃ = 74.8, C₃₃ = 124, C₄₄ = 52.0, C₁₄ = −11.9, C₁₅ = 7.5.", "A polycrystal, by Hill's mean: bulk modulus 115 GPa, shear modulus 47.6 GPa, Young's modulus 126 GPa, Poisson's ratio 0.32."], "run_times": {"this_calculation": ["The learned potential PET-OMat, finite-difference Hessian to precondition DFT's relaxation, 5 runs (10 atoms): 9 to 11 s each on 4 vCPUs (AMD EPYC), summing to 50 s."]}}], "notes_on_the_results": {"notes": ["The remaining notes are on the crystal's structure and ground state.", "Another structure of this formula, one from the Materials Project in space group C2/c, lies 68 meV per atom below the crystal.", "Without spin–orbit coupling, a wide gap in r²SCAN of an oxide of Bi is typically within about 10% of the measured edge of absorption."]}, "run_times": {"this_property": ["Our DFT code, r²SCAN relaxation in a fixed cell for the elastic constants, 4 runs (10 atoms, 5×5×5 k-mesh, 6 steps): 7 to 21 s each on 16 vCPUs, summing to 50 s.", "Our DFT code, r²SCAN relaxation in a fixed cell for the elastic constants (10 atoms, 5×5×5 k-mesh, 1 step): 10 s on 4 vCPUs (Intel Xeon).", "Together these used 14 vCPU-minutes."]}}